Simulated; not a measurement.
{"material": "amorphous SiO₂/largely crystalline HfO₂ with an oxide layer of 75% Ta and 25% Mo", "family": "dipole layers between amorphous silica and largely crystalline hafnia", "design": {"dopant": "Mo", "codopant": "Ta", "share": 75}, "added_cations_1e14_per_cm2": {"Mo": 1.81, "Ta": 5.44}, "method": "Learned potentials made this structure. NEP89 quenched the two films, and PET-MAD relaxed them, and then, with every mass set to 25 u, melted the middle of the stack at 5000 K, held it at 3200 K for 4.5 ps, cooled it to 1400 K in 9 ps and then to 100 K, and relaxed it. r²SCAN at 500 eV (PAW, Γ point, dipole correction) then relaxed it for up to 12 steps, towards 0.12 eV/Å. Atoms tagged 0 stayed where the potentials put them, and those tagged 2 moved as one body. The undoped stacks' and crystalline oxides' values were calculated beforehand in the DFT code, with the same PAW files. A threshold shift is the vacuum step of a blank, which is the same stack with a layer of HfO₂, less this stack's.", "check_against_measurements": "This method missed its check: for six elements, differences between mean shifts were 0.32 V off, where 0.25 was allowed and predicting no change gives 0.44. That supports a large change's direction, and not its size. The other quantities are unchecked. No measured shift was compared for Mo.", "limits": "There is no silicon channel, gate metal or fixed charge, and the layer was put at the interface by hand. The potentials have no explicit long-range electrostatics. PET-MAD's energies favour large dipoles more than r²SCAN's do, so it probably exaggerates differences between layers. The slab's free faces can set its gap. The melt's height is fixed by an assumed volume for each oxide, which the added thickness mostly repeats.", "note": "This is one small glass. Its step scatters from glass to glass by 0.6 to 1.2 V, depending on the layer, so only the mean of many is a prediction. A state's shares are as the DFT code divides it among the atoms, and another division would give other shares.", "zero_of_the_shifts": "The blank only adds HfO₂ to HfO₂, which should shift nothing, yet its vacuum step lies 0.26 ± 0.05 V from that of the stack with no layer, for an unknown cause. So the zero of these shifts is unsure by about that much, and those from the blank were mostly more negative than the measured ones.", "threshold_shift_of_all_cells_V": {"mean": -0.332, "standard_error": 0.071, "cells": 123, "mean_from_the_stack_with_no_layer": -0.061}, "r2SCAN": {"vacuum_step_hafnia_less_silica_eV": -0.903, "slab_gap_eV": 2.078, "highest_filled_state_shares": {"O": 0.95, "Si": 0.0, "Hf": 0.05, "Ta": 0.0, "Mo": 0.0}, "lowest_empty_state_shares": {"O": 0.37, "Si": 0.0, "Hf": 0.02, "Ta": 0.07, "Mo": 0.54}, "threshold_shift_V": 0.156, "largest_force_left_eV_per_angstrom": 0.929, "dopants": {"Mo": {"effective_coordination_number": 3.88, "oxygen_bond_angstrom": 1.775, "share_of_its_oxygens_on_Si": 0.0, "share_of_its_oxygens_on_Hf": 0.25}, "Ta": {"effective_coordination_number": 4.78, "oxygen_bond_angstrom": 1.922, "share_of_its_oxygens_on_Si": 0.26, "share_of_its_oxygens_on_Hf": 0.63}}, "Si_O_Si_bridges": 43, "oxygens_on_one_Si": 10, "O_O_bonds": 0}, "structure_from_the_learned_potentials": {"cell_angstrom": [10.5, 10.5, 30.0], "elements": "O Si Si O Si Si O O O O O O O O Si Si O Si O O Si O Si O O O O O O O O O Si Si Si Si O Si O O O O O O O O O Si Si Si O O Si O Si Si Si O O Si O Si O O O O O O O O Si O O O O Hf O Hf Hf O O Hf O O Hf O O O O O O O O O Hf O O O O Hf Hf O Hf Hf Hf O O Hf O Hf O O Hf Hf Hf O Hf O Hf Hf O Hf O O O O O O O O O O O O Hf O O Hf O O Hf Hf O O Ta O O Ta Mo O O Mo O Ta O O O Ta Ta Ta O O O O O O O O O O O O O", "tags": "00111101010010011110101010000111100000111001111110000100010111100000100121211221211121122222111212121221122221222221121211111112212111122221121211111111111111111111111111111", "positions_angstrom": [[3.792, 8.636, 7.666], [7.759, 6.128, 5.933], [9.766, 1.032, 9.373], [4.45, 2.066, 17.16], [0.01, 8.697, 8.909], [1.192, 8.72, 11.752], [2.529, 9.743, 5.737], [3.958, 5.251, 9.848], [0.84, 8.974, 7.54], [9.673, 7.322, 9.028], [9.82, 1.981, 8.068], [0.315, 0.647, 6.048], [0.611, 1.165, 10.302], [5.934, 2.507, 5.642], [5.158, 8.145, 8.407], [3.925, 0.966, 18.192], [7.968, 3.425, 11.788], [3.175, 1.224, 9.124], [0.83, 5.795, 15.134], [5.305, 6.587, 8.025], [0.748, 1.135, 11.934], [7.894, 6.068, 7.544], [4.797, 5.121, 11.226], [7.062, 10.428, 5.597], [6.498, 2.971, 9.647], [6.581, 5.103, 5.485], [7.075, 1.338, 7.795], [5.059, 8.904, 5.359], [7.426, 7.683, 5.524], [5.078, 8.472, 9.965], [2.724, 8.635, 12.184], [6.077, 0.418, 10.263], [7.421, 4.06, 10.412], [0.003, 4.905, 6.072], [1.467, 10.311, 6.822], [2.9, 5.617, 5.866], [6.392, 8.9, 7.665], [5.436, 4.038, 5.95], [4.149, 3.794, 11.924], [4.699, 6.439, 12.164], [8.589, 1.447, 10.38], [0.161, 3.307, 5.919], [8.515, 2.015, 5.746], [6.342, 5.156, 10.858], [0.617, 10.088, 12.401], [2.821, 2.633, 9.936], [2.126, 1.904, 12.325], [8.485, 1.911, 11.945], [6.098, 1.524, 9.051], [7.073, 1.446, 6.176], [10.377, 5.223, 7.671], [4.625, 1.343, 8.374], [3.629, 8.592, 6.03], [8.644, 4.83, 9.665], [6.535, 8.962, 6.026], [9.963, 1.967, 6.448], [4.356, 5.309, 8.29], [1.664, 4.43, 11.987], [9.2, 5.596, 5.351], [2.69, 3.189, 11.485], [3.485, 0.089, 10.303], [4.918, 9.889, 10.76], [9.518, 9.973, 9.017], [1.372, 5.433, 5.398], [4.016, 4.548, 5.279], [2.956, 5.472, 7.491], [5.168, 4.098, 7.565], [2.117, 0.875, 7.895], [8.799, 5.568, 16.376], [3.246, 7.139, 5.458], [9.157, 5.873, 8.524], [9.991, 1.917, 12.585], [4.255, 7.405, 24.721], [9.313, 9.245, 19.016], [0.758, 10.219, 24.676], [5.934, 4.977, 20.518], [3.988, 6.216, 20.34], [0.757, 3.599, 23.186], [4.258, 8.851, 23.199], [4.147, 7.353, 17.507], [6.009, 5.014, 22.705], [7.709, 8.009, 19.014], [7.642, 9.017, 21.001], [2.618, 3.776, 18.89], [4.256, 3.598, 23.188], [7.834, 4.293, 20.904], [0.846, 9.128, 17.636], [6.009, 10.264, 22.715], [0.756, 4.965, 24.661], [7.755, 10.219, 24.676], [7.759, 4.966, 24.661], [2.507, 5.013, 22.705], [10.281, 4.178, 18.657], [7.957, 3.325, 14.357], [0.55, 7.966, 19.381], [7.754, 2.161, 24.717], [4.658, 0.978, 19.595], [7.754, 7.406, 24.72], [5.703, 4.395, 18.681], [6.006, 6.261, 24.291], [2.709, 6.792, 16.006], [4.255, 2.159, 24.719], [0.757, 8.853, 23.202], [7.614, 10.15, 14.267], [6.091, 10.465, 20.614], [2.508, 2.484, 22.904], [9.507, 7.738, 22.91], [7.757, 8.852, 23.2], [9.506, 10.265, 22.72], [9.692, 5.067, 20.508], [6.006, 7.738, 22.908], [2.506, 10.265, 22.717], [9.506, 6.26, 24.291], [9.505, 1.018, 24.3], [2.506, 6.261, 24.291], [4.287, 3.83, 21.126], [5.496, 8.695, 16.644], [0.757, 2.161, 24.716], [9.4, 10.463, 20.633], [6.006, 1.014, 24.298], [6.291, 6.844, 19.871], [2.549, 4.88, 20.635], [0.311, 3.441, 16.113], [4.574, 8.975, 21.073], [0.448, 1.186, 20.599], [5.782, 4.142, 15.955], [5.844, 9.189, 18.821], [9.506, 2.486, 22.906], [4.261, 10.217, 24.673], [3.882, 10.085, 17.26], [4.258, 4.965, 24.662], [7.228, 7.931, 17.071], [0.78, 3.724, 20.992], [0.391, 8.938, 21.063], [4.242, 3.953, 17.509], [9.508, 5.013, 22.704], [6.005, 2.486, 22.905], [7.755, 3.6, 23.187], [2.507, 7.739, 22.909], [2.332, 8.814, 15.378], [0.977, 2.402, 19.253], [2.507, 1.016, 24.299], [7.709, 1.058, 20.454], [0.757, 7.405, 24.72], [1.915, 10.107, 16.631], [2.27, 1.103, 18.234], [9.598, 5.457, 13.184], [0.004, 5.115, 16.949], [8.273, 6.737, 13.404], [9.221, 6.643, 19.332], [4.666, 7.661, 14.955], [7.5, 4.211, 15.721], [7.609, 7.174, 11.924], [9.778, 1.816, 16.405], [2.564, 8.327, 19.411], [8.211, 3.034, 16.908], [7.067, 5.894, 14.353], [1.022, 5.761, 13.228], [4.15, 7.882, 13.156], [4.323, 7.894, 19.546], [1.04, 8.692, 10.159], [0.493, 7.384, 12.37], [8.616, 0.614, 15.584], [3.24, 4.96, 16.164], [5.127, 9.386, 12.322], [5.979, 9.98, 15.205], [0.986, 6.216, 20.448], [0.835, 0.852, 15.713], [1.188, 6.498, 17.515], [8.577, 8.367, 14.158], [10.05, 1.428, 18.142], [2.678, 6.59, 13.767], [7.567, 0.882, 12.749]]}, "structure_after_r2SCAN": {"cell_angstrom": [10.5, 10.5, 30.0], "elements": "O Si Si O Si Si O O O O O O O O Si Si O Si O O Si O Si O O O O O O O O O Si Si Si Si O Si O O O O O O O O O Si Si Si O O Si O Si Si Si O O Si O Si O O O O O O O O Si O O O O Hf O Hf Hf O O Hf O O Hf O O O O O O O O O Hf O O O O Hf Hf O Hf Hf Hf O O Hf O Hf O O Hf Hf Hf O Hf O Hf Hf O Hf O O O O O O O O O O O O Hf O O Hf O O Hf Hf O O Ta O O Ta Mo O O Mo O Ta O O O Ta Ta Ta O O O O O O O O O O O O O", "tags": "00111101010010011110101010000111100000111001111110000100010111100000100121211221211121122222111212121221122221222221121211111112212111122221121211111111111111111111111111111", "positions_angstrom": [[3.792, 8.636, 7.666], [7.759, 6.128, 5.933], [9.779, 1.038, 9.376], [4.554, 1.869, 17.015], [0.016, 8.702, 8.915], [1.287, 8.711, 11.748], [2.529, 9.743, 5.737], [3.957, 5.228, 9.842], [0.84, 8.974, 7.54], [9.671, 7.329, 9.012], [9.82, 1.981, 8.068], [0.315, 0.647, 6.048], [0.647, 1.142, 10.277], [5.934, 2.507, 5.642], [5.158, 8.145, 8.407], [4.152, 0.756, 18.083], [7.983, 3.432, 11.767], [3.18, 1.218, 9.123], [0.885, 5.685, 15.154], [5.305, 6.587, 8.025], [0.799, 1.132, 11.904], [7.894, 6.068, 7.544], [4.804, 5.134, 11.224], [7.062, 10.428, 5.597], [6.492, 2.976, 9.64], [6.581, 5.103, 5.485], [7.075, 1.338, 7.795], [5.059, 8.904, 5.359], [7.426, 7.683, 5.524], [5.097, 8.488, 9.961], [2.822, 8.602, 12.115], [6.081, 0.427, 10.26], [7.42, 4.064, 10.397], [0.003, 4.905, 6.072], [1.467, 10.311, 6.822], [2.9, 5.617, 5.866], [6.392, 8.9, 7.665], [5.436, 4.038, 5.95], [4.237, 3.746, 11.899], [4.621, 6.444, 12.134], [8.625, 1.478, 10.381], [0.161, 3.307, 5.919], [8.515, 2.015, 5.746], [6.348, 5.169, 10.839], [0.7, 10.085, 12.395], [2.834, 2.638, 9.914], [2.176, 1.9, 12.296], [8.522, 1.92, 11.957], [6.098, 1.525, 9.051], [7.073, 1.446, 6.176], [10.377, 5.223, 7.671], [4.625, 1.343, 8.374], [3.629, 8.592, 6.03], [8.651, 4.827, 9.656], [6.535, 8.962, 6.026], [9.963, 1.967, 6.448], [4.356, 5.309, 8.29], [1.789, 4.458, 11.975], [9.2, 5.596, 5.351], [2.763, 3.185, 11.469], [3.496, 0.094, 10.31], [4.931, 9.894, 10.777], [9.522, 9.977, 9.022], [1.372, 5.433, 5.398], [4.016, 4.548, 5.279], [2.956, 5.472, 7.491], [5.168, 4.098, 7.565], [2.117, 0.875, 7.895], [8.893, 5.337, 16.194], [3.246, 7.139, 5.458], [9.157, 5.873, 8.524], [10.051, 1.924, 12.564], [4.493, 7.086, 24.583], [9.675, 8.887, 18.82], [0.996, 9.9, 24.538], [6.151, 4.679, 20.377], [4.182, 5.886, 19.994], [0.995, 3.28, 23.048], [4.496, 8.532, 23.061], [4.414, 7.206, 17.303], [6.247, 4.695, 22.567], [7.992, 7.694, 18.901], [7.924, 8.694, 20.837], [2.826, 3.444, 18.777], [4.494, 3.279, 23.051], [8.042, 4.0, 20.768], [1.456, 8.513, 17.116], [6.247, 9.945, 22.577], [0.994, 4.645, 24.524], [7.993, 9.899, 24.538], [7.997, 4.646, 24.524], [2.745, 4.694, 22.568], [10.416, 3.804, 18.564], [7.991, 3.008, 14.16], [0.834, 7.612, 19.249], [7.992, 1.842, 24.579], [4.908, 0.727, 19.472], [7.992, 7.086, 24.582], [5.911, 4.077, 18.547], [6.244, 5.942, 24.154], [2.679, 6.674, 16.101], [4.493, 1.84, 24.582], [0.995, 8.533, 23.064], [7.714, 10.008, 14.15], [6.351, 10.173, 20.478], [2.746, 2.165, 22.766], [9.745, 7.419, 22.772], [7.995, 8.533, 23.062], [9.744, 9.945, 22.582], [9.909, 4.735, 20.395], [6.244, 7.418, 22.771], [2.744, 9.946, 22.579], [9.744, 5.94, 24.154], [9.743, 0.698, 24.163], [2.744, 5.941, 24.154], [4.516, 3.552, 20.991], [5.829, 8.508, 16.541], [0.995, 1.842, 24.578], [9.679, 10.111, 20.486], [6.244, 0.694, 24.16], [6.523, 6.55, 19.716], [2.77, 4.569, 20.519], [0.628, 3.228, 16.013], [4.821, 8.651, 20.917], [0.69, 0.87, 20.441], [5.943, 3.857, 15.874], [6.148, 8.927, 18.713], [9.744, 2.166, 22.768], [4.499, 9.898, 24.535], [4.199, 9.878, 17.168], [4.496, 4.645, 24.524], [7.526, 7.676, 16.964], [1.009, 3.407, 20.854], [0.637, 8.596, 20.924], [4.409, 3.755, 17.39], [9.746, 4.694, 22.566], [6.243, 2.166, 22.767], [7.993, 3.281, 23.049], [2.745, 7.42, 22.771], [3.093, 8.829, 15.044], [1.188, 2.098, 19.105], [2.745, 0.696, 24.161], [7.986, 0.712, 20.286], [0.995, 7.086, 24.582], [2.324, 9.9, 16.388], [2.476, 0.734, 18.072], [9.746, 5.35, 13.217], [0.058, 4.807, 16.879], [8.37, 6.549, 13.368], [9.436, 6.275, 19.175], [5.362, 7.607, 14.688], [7.633, 3.97, 15.496], [7.851, 6.992, 11.836], [10.08, 1.583, 16.22], [2.804, 8.06, 19.237], [8.539, 2.813, 16.637], [7.157, 5.542, 14.197], [1.164, 5.761, 13.247], [4.233, 7.921, 13.254], [4.587, 7.63, 19.353], [1.039, 8.668, 10.165], [0.601, 7.394, 12.452], [9.018, 0.378, 15.266], [3.364, 4.908, 16.179], [5.185, 9.423, 12.342], [6.302, 10.068, 15.386], [1.19, 5.909, 20.366], [1.194, 0.633, 15.552], [1.288, 6.073, 17.562], [8.574, 8.157, 14.176], [10.272, 1.105, 17.942], [2.791, 6.553, 13.919], [7.658, 0.802, 12.691]]}, "run_times": ["melt and quench of 2 cells with the learned potential PET-MAD, 64 runs (173 atoms): 2,261 to 5,002 s each on 4 vCPUs (AMD EPYC, Intel Xeon).", "r²SCAN relaxation, 128 runs (173 atoms): 143 to 1,154 s each on 16 vCPUs (AMD EPYC, Intel Xeon).", "HSE06 single point, 4 runs (173 atoms): 465 to 1,065 s each on 16 vCPUs (AMD EPYC, Intel Xeon)."]}